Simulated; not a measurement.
{"formula": "Sr2In3Sn", "space_group": "Cm", "property": "orbital make-up of the electronic states", "method": {"name": "r²SCAN, with Löwdin's projections of the states", "program": "our DFT code", "known_error": "In our tests on 61 crystals, our DFT code and VASP agreed within 0.05 eV on a centre and 1 point on a share nine times in ten, but another choice of orbitals often changes a share by 10 to 60% of itself, and typically moves a centre by 0.1 eV, or by 0.3 for an early metal's d and 0.7 for a metal's p."}, "notes": ["Our DFT code projects the states on free atoms' orbitals, made orthogonal by Löwdin's method, and our own script averages over energy, so counts and shares are approximate.", "A shell's centre is the mean energy of the middle 80% of its filled states, over all its element's atoms, and its marks are the means around their 10% and 90% points. Its count includes its share of the bonds, so a formally empty shell has one too.", "Energies are from the Fermi level, and states are counted down to −17 eV. A shell may have gaps between its marks, so its centre is a mean and needn't be a level. Weight in a distant band can pull a mark far out, and the centre too.", "Densities of states are of both spins, and are converged to about 5%, except beside narrow peaks and in dips. Those at the Fermi level are averaged over about 0.1 eV, so beside a steep edge they take in its tail.", "The rest of the states lies in shells that aren't named, such as most elements' outer s, or in no orbital, as between the atoms. Most metals' empty p shells aren't projected on, so their neighbours' counts and shares take in part of that weight.", "The empty d shell of Sr is projected on for the shares, and not for the counts.", "The d shell of Sr is wide enough to take in part of the neighbours' states, so its weight at the Fermi level can be too high.", "These states are calculated without spin–orbit coupling, which would split In 5p and Sn 5p."], "values": {"filled_shells": {"In 5s": {"electrons_per_atom": 1.3, "centre_eV": -5.64, "lower_mark_eV": -8.3, "upper_mark_eV": -1.9}, "In 5p": {"electrons_per_atom": 2.4, "centre_eV": -2.57, "lower_mark_eV": -6.8, "upper_mark_eV": -0.6}, "Sn 5s": {"electrons_per_atom": 1.5, "centre_eV": -7.42, "lower_mark_eV": -8.9, "upper_mark_eV": -3.0}, "Sn 5p": {"electrons_per_atom": 3.2, "centre_eV": -2.49, "lower_mark_eV": -5.7, "upper_mark_eV": -0.7}}, "states_at_the_fermi_level_per_eV_per_atom": 0.38, "mean_states_per_eV_per_atom_in_ranges_from_the_fermi_level": {"−1.5 to 0 eV": 0.42, "−0.3 to 0 eV": 0.39, "0 to 0.3 eV": 0.38, "0 to 1.5 eV": 0.51}, "shares_at_the_fermi_level_percent": {"In 5p": 35, "Sr 4d": 34, "Sn 5p": 12, "In 5s": 9, "Sn 5s": 3, "the rest": 7}, "states_at_the_fermi_level_per_eV_per_atom_of_its_element": {"Sr 4d": 0.39, "In 5s": 0.07, "In 5p": 0.26, "Sn 5s": 0.066, "Sn 5p": 0.28}}, "structure": {"cell": {"a": 12.045, "b": 4.913, "c": 7.945, "beta": 129.41}, "sites": [["Sr", "2a", 0, 0, 0], ["Sr", "2a", 0.116, 0, 0.6205], ["In", "2a", 0.3919, 0, 0.5962], ["In", "2a", 0.4043, 0, 0.2301], ["In", "2a", 0.7187, 0, 0.3981], ["Sn", "2a", 0.7163, 0, 0.0118]], "relaxed_in": "r²SCAN", "starting_structure": "a calculated one from the Alexandria database"}, "ground_state": {"method": "r²SCAN", "program": "our DFT code", "energy_above_hull_meV_per_atom": 51, "magnetic_order": "none"}, "notes_on_the_results": {"notes": ["Within 1.5 eV of the Fermi level the density of states, per eV and atom and averaged over about 0.1 eV, is highest (0.65) at +1.45 eV. Within 1.5 eV of the Fermi level it is lowest (0.37) at +0.10 eV."]}, "run_times": {"this_property": ["Our DFT code, r²SCAN single point with density of states, 2 runs (6 atoms, 8×8×8 k-mesh, 15×15×15 k-mesh for the density of states): 82 to 87 s each on 16 vCPUs (AMD EPYC).", "Of these, the runs added for the analysis of the shells (methods run: r²SCAN) used 22 vCPU-minutes.", "Of these, the runs added for the analysis of the Fermi level (methods run: r²SCAN) used 23 vCPU-minutes.", "A calculation may also rest on runs that weren't added for it."]}}